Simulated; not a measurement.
{"formula": "CsBi4Te6", "space_group": "C2/m", "property": "a calculation that gave no result", "of": "the gap in a hybrid whose share of exact exchange follows the crystal's screening", "method": {"name": "a dielectric-dependent hybrid, starting from the crystal as relaxed in HSE06", "program": "dft", "in_general": "DD-r²SCANH is r²SCAN with a share 1/ε∞ of exact exchange at every range. Elements beyond Ni bring spin–orbit coupling, except beside some lanthanides. Zero-point motion, narrowing wide gaps by up to 1 eV, is omitted. Allowing for both, over 39 solids (Riemelmoser et al., 2026, Nat. Commun. 17, 8323) its mean error was 0.1 eV for gaps under 4.5 eV and 0.4 above. HSE06 rivals it only below 2 eV. The DFT code gives the permittivity and the levels, and our own scripts find the band edges among them."}, "notes": ["Its times may leave out other runs that it had begun."], "structure": {"cell": {"a": 52.313, "b": 4.409, "c": 14.696, "beta": 100.27}, "sites": [["Cs", "4i", 0.0563, 0, 0.0222], ["Cs", "4i", 0.3127, 0, 0.9842], ["Bi", "4i", 0.0156, 0, 0.3012], ["Bi", "4i", 0.0411, 0, 0.6427], ["Bi", "4i", 0.1371, 0, 0.2607], ["Bi", "4i", 0.164, 0, 0.5954], ["Bi", "4i", 0.2651, 0, 0.2445], ["Bi", "4i", 0.2868, 0, 0.5853], ["Bi", "4i", 0.3855, 0, 0.2173], ["Bi", "4i", 0.4095, 0, 0.5511], ["Te", "4i", 0.0828, 0, 0.3006], ["Te", "4i", 0.1067, 0, 0.6071], ["Te", "4i", 0.1233, 0, 0.9214], ["Te", "4i", 0.2039, 0, 0.2663], ["Te", "4i", 0.2253, 0, 0.5769], ["Te", "4i", 0.2397, 0, 0.8939], ["Te", "4i", 0.3242, 0, 0.2584], ["Te", "4i", 0.3449, 0, 0.5653], ["Te", "4i", 0.3754, 0, 0.8762], ["Te", "4i", 0.4421, 0, 0.2161], ["Te", "4i", 0.4651, 0, 0.5268], ["Te", "4i", 0.4909, 0, 0.8397]], "relaxed_in": "HSE06", "starting_structure": "a measured one from the Crystallography Open Database"}, "notes_on_the_results": {"notes": ["The permittivity in r²SCAN didn't converge, so there is no share of exact exchange to take from it. Its last run gave 19.4 on average, which can't be trusted."]}, "run_times": {"this_calculation": ["r²SCAN single point, 2 runs (44 atoms): 21 s (10 k-points) and 47 s (40 k-points) on 16 vCPUs (AMD EPYC).", "r²SCAN single point with band energies, 3 runs (44 atoms, 40 k-points): from 58 s (bands at 30 k-points) to 1.7 min (bands at 37 k-points) on 16 vCPUs (AMD EPYC), summing to 3.9 min.", "r²SCAN DFPT permittivity and Born charges with their ground state (44 atoms, 40 k-points, 160-point k-mesh for the field's response in a reduced basis): 53 min on 32 vCPUs (AMD EPYC).", "Together these used 30 vCPU-hours."]}}